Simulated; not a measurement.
{"formula": "ScCuAu4", "space_group": "P4/mmm", "property": "relaxed structure and formation energy", "method": {"name": "r²SCAN", "program": "our DFT code", "known_error": "On alloys and other crystals with few anions or none in our tests, it missed measured formation enthalpies by 0.05 eV per atom and volumes by 1.5% on average. Its competing phases and elements may have used any of our builds. Put on one zero, their energies agreed within 0.13 meV per atom in nine of ten, but about one magnetic run in fifty ended in another state."}, "notes": ["A learned potential took the relaxation's first steps, and DFT finished it. No distortion of lower symmetry was looked for, except any that an order of spins or orbitals brings, so the crystal may be unstable against one.", "The values with spin–orbit coupling rest on a further run, with no atom moved. All the others leave it out. In our tests on six compounds, our DFT code and VASP differed by 0.01 eV per atom on average in the coupling's effect on the formation energy.", "The hull is built from a list of measured and predicted phases of these elements, in the same method. Most of those were relaxed by a learned potential and then loosely by DFT, which in a few left the potential's cell as it was.", "In our tests the cohesive energies of 22 transition metals missed by 0.4 eV per atom on average, and a compound carries its elements' errors in proportion.", "The states at the Fermi level are averaged over about 0.1 eV.", "A label such as Au1 counts that element's sites, in the structure's order.", "The formation energy is relative to hcp Sc (ferromagnetic in r²SCAN, unlike the real metal; the moments lower that metal by about 40 meV per Sc atom), fcc Cu and fcc Au.", "Our list of phases has no other structure of this formula, so none was compared."], "values": {"formation_energy_eV_per_atom": -0.398, "energy_above_hull_meV_per_atom": 89, "cohesive_energy_eV_per_atom": 4.0, "band_gap_eV": 0.0, "states_at_fermi_level_per_eV_per_atom": 0.34, "unenhanced_sommerfeld_coefficient_mJ_per_K2_per_mol_of_atoms": 0.8, "density_g_per_cm3": 14.47, "volume_Å3_per_atom": 17.15, "magnetic_order": "none", "formation_energy_with_spin_orbit_eV_per_atom": -0.408, "band_gap_with_spin_orbit_eV": 0.0, "states_at_fermi_level_with_spin_orbit_per_eV_per_atom": 0.36, "dimensions_of_bonding": 3, "is_polar": false, "nearest_neighbours_Å": {"Au–Au": 2.71, "Cu–Au": 2.78, "Sc–Au": 2.86}, "neighbours": {"Sc": "10 Au (8 at 2.86 and 2 at 3.00 Å) and 4 Sc at 3.44 Å", "Cu": "10 Au (8 at 2.78 and 2 at 2.85 Å)", "Au1": "5 Au (1 at 2.71 and 4 at 2.86 Å), 4 Cu at 2.78 Å and 1 Sc at 3.00 Å", "Au2": "1 Cu at 2.85 Å, 5 Au (4 at 2.86 and 1 at 3.01 Å) and 4 Sc at 2.86 Å"}, "shortest_distances_of_other_pairs_Å": {"Cu–Cu": 3.44}, "lowest_mixture_of_other_formulas": [{"formula": "ScAu4", "space_group": "I4/m", "share_of_atoms": 0.694, "formation_energy_eV_per_atom": -0.582, "structure_is_from": "the Materials Project"}, {"formula": "Cu3Au", "space_group": "Pm-3m", "share_of_atoms": 0.222, "formation_energy_eV_per_atom": -0.041, "structure_is_from": "the Materials Project"}, {"formula": "ScAu2", "space_group": "I4/mmm", "share_of_atoms": 0.083, "formation_energy_eV_per_atom": -0.874, "structure_is_from": "the Materials Project"}], "energy_above_that_mixture_meV_per_atom": 89}, "structure": {"cell": {"a": 3.436, "c": 8.712}, "sites": [["Sc", "1a", 0, 0, 0], ["Cu", "1d", 0.5, 0.5, 0.5], ["Au", "2g", 0, 0, 0.3446], ["Au", "2h", 0.5, 0.5, 0.1726]], "relaxed_in": "r²SCAN", "before_relaxation": {"source": "a calculated one from the Open Quantum Materials Database", "space_group": "P4/mmm", "cell": {"a": 3.492, "c": 8.709}, "sites": [["Sc", "1a", 0, 0, 0], ["Cu", "1d", 0.5, 0.5, 0.5], ["Au", "2g", 0, 0, 0.3428], ["Au", "2h", 0.5, 0.5, 0.1721]]}}, "notes_on_the_results": {"notes": ["No lower state came from starting with parallel or opposed spins."]}, "run_times": {"relaxation_and_ground_state": ["The learned potential PET-MAD, first guess at the structure, which DFT may not use (6 atoms): 15 s on 4 vCPUs (AMD EPYC).", "Our DFT code, r²SCAN single point, 12 runs: from 6 s (6 atoms, 100 k-points, spin-polarised) to 36 s (12 atoms, 144 k-points, spin-polarised, light settings) on 4 vCPUs, summing to 3.4 min.", "Our DFT code, r²SCAN relaxation (6 atoms, 384 k-points, 6 steps): 24 s on 4 vCPUs (Intel Xeon).", "Our DFT code, r²SCAN relaxation (6 atoms, 784 k-points, 5 steps): 9 s on 16 vCPUs (Intel Xeon).", "Our DFT code, r²SCAN single point with band energies (6 atoms, 432 k-points, bands at 205 k-points): 30 s on 4 vCPUs (Intel Xeon).", "Our DFT code, r²SCAN single point with density of states (6 atoms, 216 k-points, 1,728-point k-mesh for the density of states): 24 s on 4 vCPUs (Intel Xeon).", "Our DFT code, r²SCAN+SOC single point with density of states (6 atoms, 216 k-points, 1,728-point k-mesh for the density of states): 10 s on 16 vCPUs (AMD EPYC).", "Together these used 25 vCPU-minutes."]}}